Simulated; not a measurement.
{"formula": "C15H16N2O5S", "space_group": "P-1", "property": "effective masses", "method": {"name": "r²SCAN+rVV10 without spin–orbit coupling or phonons, as the bare bands' conductivity masses, averaged over each edge's carriers at 300 K", "program": "The DFT code and BoltzTraP2 26.3.1"}, "notes": ["A carrier's mass is the harmonic mean over directions.", "The distance to the next band is the least at one k-point, among the states within 0.1 eV of the edge.", "A density-of-states mass gives the effective density of states at 300 K, and can lie under the conductivity mass where a band isn't parabolic.", "Values are capped at 50 mₑ. A heavier mass is only rough, and the interpolation's noise can make it far too light.", "Coordinates of k are in the reciprocal axes of the conventional cell.", "The remaining notes are on the crystal's structure and ground state.", "In a crystal of molecules, the gap in r²SCAN+rVV10 was typically 35 to 45% narrower than by G₀W₀ in our tests."], "values": {"electron_mass_mₑ": 20, "electron_masses_by_direction_mₑ": {"at 3° from [101]": 7.8, "at 10° from [10−1]": "over 50", "at 2° from the normal to the ac plane": "over 50"}, "electron_density_of_states_mass_mₑ": 13, "effective_density_of_conduction_states_at_300_K_per_cm3": 1.2e+21, "conduction_bottom_at": "near k = (0.27, 0.43, 0.27)", "distance_to_the_next_conduction_band_eV": 0.0, "hole_mass_mₑ": 38, "hole_masses_by_direction_mₑ": {"at 23° from [1−11]": 23, "at 24° from [110]": 42, "at 21° from c": "over 50"}, "hole_density_of_states_mass_mₑ": 14, "effective_density_of_valence_states_at_300_K_per_cm3": 1.3e+21, "valence_top_at": "Γ", "distance_to_the_next_valence_band_eV": 0.0}, "structure": {"cell": {"a": 8.804, "b": 9.389, "c": 9.921, "alpha": 71.24, "beta": 80.05, "gamma": 76.51}, "sites": [["C", "2i", 0.0727, 0.3648, 0.1918], ["C", "2i", 0.1109, 0.0493, 0.316], ["C", "2i", 0.1259, 0.118, 0.6414], ["C", "2i", 0.1319, 0.8932, 0.3897], ["C", "2i", 0.2375, 0.1242, 0.2867], ["C", "2i", 0.2354, 0.8439, 0.9685], ["C", "2i", 0.2813, 0.9712, 0.0013], ["C", "2i", 0.2798, 0.8137, 0.4318], ["C", "2i", 0.2711, 0.5886, 0.297], ["C", "2i", 0.2927, 0.542, 0.4523], ["C", "2i", 0.3161, 0.6159, 0.6567], ["C", "2i", 0.3425, 0.6526, 0.8567], ["C", "2i", 0.3459, 0.4999, 0.9101], ["C", "2i", 0.3851, 0.0451, 0.329], ["C", "2i", 0.4047, 0.8902, 0.4014], ["H", "2i", 0.0022, 0.3608, 0.2946], ["H", "2i", -0.0028, 0.1106, 0.2827], ["H", "2i", 0.0148, 0.3248, 0.1257], ["H", "2i", 0.0889, 0.4816, 0.1358], ["H", "2i", 0.0997, 0.0865, 0.7579], ["H", "2i", 0.1843, 0.0165, 0.6085], ["H", "2i", 0.1765, 0.0498, 0.0264], ["H", "2i", 0.1457, 0.6265, 0.285], ["H", "2i", 0.199, 0.2044, 0.6046], ["H", "2i", 0.3156, 0.4886, 0.2589], ["H", "2i", 0.3545, 0.0296, 0.9088], ["H", "2i", 0.3524, 0.9262, 0.0913], ["H", "2i", 0.3306, 0.6822, 0.2351], ["H", "2i", 0.36, 0.4249, 0.0171], ["H", "2i", 0.4807, 0.1067, 0.3077], ["H", "2i", 0.5169, 0.8263, 0.4377], ["O", "2i", 0.0168, 0.8108, 0.4235], ["O", "2i", 0.1042, 0.8243, 0.972], ["O", "2i", 0.2265, 0.2755, 0.2154], ["O", "2i", 0.3042, 0.4086, 0.5278], ["O", "2i", 0.366, 0.7465, 0.9303], ["N", "2i", 0.2985, 0.6546, 0.512], ["N", "2i", 0.3247, 0.7194, 0.7157], ["S", "2i", 0.3264, 0.431, 0.7735]], "relaxed_in": "r²SCAN+rVV10", "starting_structure": "a measured one from the Crystallography Open Database"}, "ground_state": {"method": "r²SCAN+rVV10", "program": "dft", "energy_above_hull_meV_per_atom": 245, "magnetic_order": "none"}, "notes_on_the_results": {"notes": ["Electrons, whose edge lies at a point near k = (0.27, 0.43, 0.27): 7.83 mₑ at 3° from [101], 63 at 10° from [10−1] and 250 at 2° from the normal to the ac plane, with a harmonic mean of 20.3. Their density-of-states mass, with all bands and valleys, is 13.3 mₑ. At the edge's own wavevector, the next band lies 0.12 eV higher. Among the states within 0.1 eV of the edge, that vertical distance falls to zero.", "Holes, whose edge lies at Γ: 22.8 mₑ at 23° from [1−11], 42.3 at 24° from [110] and 96 at 21° from c, with a harmonic mean of 38.5. Their density-of-states mass, with all bands and valleys, is 13.7 mₑ. At the edge's own wavevector, the next band lies 0.08 eV lower. Among the states within 0.1 eV of the edge, that vertical distance falls to zero.", "The remaining notes are on the crystal's structure and ground state.", "Its volume ends 6% smaller than in the measured structure from which it began. The calculation leaves out thermal and zero-point expansion."], "on_the_method": {"known_error": "We have no test on crystals of molecules or on bands as narrow as its electrons' and holes', whose masses depend strongly on the functional, and whose real carriers often hop as small polarons."}}, "run_times": {"this_property": ["r²SCAN+rVV10 single point with band energies, 5 runs (78 atoms, 12 k-points): from 18 s (bands at 1 k-point) to 3.7 min (bands at 320 k-points) on 16 vCPUs (Intel Xeon), summing to 7.7 min.", "BoltzTraP2, band interpolation and Boltzmann transport (78 atoms, 7 bands, 230 irreducible k-points): 4 s on 4 vCPUs (AMD EPYC).", "Together these used 2.1 vCPU-hours."]}}